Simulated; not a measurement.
{"formula": "Cs2BaSrF6", "space_group": "P2_1/c", "property": "refractive index and optical absorption", "method": {"name": "r²SCAN by independent particles, moved to HSE06's gap, without excitons, local fields, phonons or spin–orbit coupling", "program": "dft", "known_error": "In our tests on 54 crystals with direct gaps over 1.2 eV, it missed the refractive index measured below the gap by 3% on average, while Abbe numbers were about a quarter too high, and absorption near the edge was often only half the measured."}, "notes": ["The onsets rest on HSE06's gap, which is too narrow in such halides, and leave out excitons, which lower a real edge and so take back part of that error. In our tests on five, that gap lay from 1.5 eV under the measured edge of absorption to 0.3 above it.", "The remaining notes are on the crystal's structure and ground state.", "The gap of a halide in r²SCAN is typically 25 to 35% too narrow, by our tests."], "structure": {"cell": {"a": 6.873, "b": 6.903, "c": 11.869, "beta": 125.14}, "sites": [["Cs", "4e", 0.2591, 0.0301, 0.7505], ["Ba", "2a", 0, 0, 0], ["Sr", "2d", 0.5, 0, 0.5], ["F", "4e", 0.1828, 0.0238, 0.2586], ["F", "4e", 0.2665, 0.71, 0.0404], ["F", "4e", 0.3335, 0.2252, 0.0419]], "relaxed_in": "r²SCAN", "starting_structure": "a calculated one from the Alexandria database"}, "values": {"refractive_index_at_long_wavelengths": 1.48, "electronic_permittivity": 2.19, "refractive_index_at_589_nm": 1.49, "birefringence_at_long_wavelengths": 0.002, "birefringence_at_589_nm": 0.002, "abbe_number": 83, "onset_of_direct_absorption_at_1_per_μm_eV": 8.37, "onset_above_band_gap_eV": 0.28, "onset_of_direct_absorption_at_10_per_μm_eV": 9.26, "direct_absorption_at_589_nm_per_μm": 0, "efficiency_of_an_ideal_solar_cell_0.5_μm_thick_by_direct_absorption_percent": 0.0}, "ground_state": {"method": "r²SCAN", "program": "dft", "energy_above_hull_meV_per_atom": 39, "magnetic_order": "none"}, "notes_on_the_results": {"notes": ["Every transition is moved up by 1.20 eV, which makes the least direct gap 8.10 eV, as in HSE06. That is also its band gap.", "The transition across r²SCAN's least direct gap, at Γ, is weak: its Kane energy 2|p|²/m is 0.68 eV, as a mean over polarisations. That is summed over the 6 transitions within about 0.03 eV of the lowest. The first transition at that point whose mean Kane energy is 1 eV or more lies 0.29 eV higher.", "The polarisations' onsets lie close together: their spread, from where one reaches 1 per μm to where all do, is 0.03 eV.", "Up to 15 eV, the mean ε₂, smoothed by 0.1 eV, has a peak of 2.5 at 10.8 eV."]}, "run_times": {"this_property": ["HSE06 single point with band energies (20 atoms, 12 k-points, bands at 7 k-points): 15 s on 16 vCPUs (Intel Xeon).", "r²SCAN single point with independent-particle optics (20 atoms, 36 k-points, 18-point k-mesh for the optics, 199 bands, k·p interpolation between the k-points): 1.8 min on 4 vCPUs (Intel Xeon).", "r²SCAN single point with independent-particle optics (20 atoms, 36 k-points, 1 k-point for the optics, 81 empty bands): 45 s on 4 vCPUs (Intel Xeon).", "Together these used 14 vCPU-minutes."]}}